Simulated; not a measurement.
{"series": "on hydroxylated monoclinic HfO₂(-111), with 2.3 terminal OH and 2.3 bridging OH per nm²: first HfL₄ binds at O–H and loses L as HL; and in this step the grafted group's L gives a hydrogen to the central atom and leaves", "what_changes": "the ligand L", "about": "These values are gathered from the members' own records, and the series may have further members that aren't given here. A pair of members is compared in the methods that have both. The methods disagree on it if two put it in opposite orders, each by more than any stated margin, and it's otherwise too close to tell if one is within that margin. Signs are counted likewise. A percentage is null where the mean size is within the margin. Agreement between methods doesn't show that they're right.", "quantities": [{"quantity": "the barrier from the lowest earlier minimum on the surface to the saddle, in eV", "methods_and_checks": ["Plane-wave PAW DFT on slabs in the DFT code, with no zero-point terms. A learned potential proposed the structures, r²SCAN+rVV10 converged them, and any other method is a single point on those. This sort of step hasn't been checked against measurements. Where 17 of our saddles' energies from the gas were set against experiments, mostly for small molecules on silicon and metals, r²SCAN+rVV10 was off by 0.38 eV on average (70% of their mean size), and too low in 16. On the same structures the error was 0.30 eV (55%) in rev-vdW-DF2, 0.28 eV (51%) in RPBE. RPBE has no dispersion term, so can put a state that dispersion binds, as it does a large adsorbed molecule, far too high. The methods' agreement is therefore also counted without it."], "members": [{"member": "NEtMe", "r²SCAN+rVV10": 2.04, "HSE06-D3(BJ)": 2.13, "rev-vdW-DF2": 1.95, "RPBE": 2.1, "ωB97M-V": 2.05}, {"member": "NMe₂", "note": "Its own record lists a doubt. Its saddle is very loose, or another motion's.", "r²SCAN+rVV10": 1.94, "HSE06-D3(BJ)": 2.03, "rev-vdW-DF2": 1.89, "RPBE": 2.12, "ωB97M-V": 1.89}], "agreement": {"margin": 0.03, "all methods but RPBE": {"on_each_member's_sign": {"agree": 2, "disagree": 0}, "on_each_pair's_order": {"agree": 1, "disagree": 0}}, "all methods": {"on_each_member's_sign": {"agree": 2, "disagree": 0}, "on_each_pair's_order": {"agree": 0, "disagree": 0, "too_close_to_tell": 1}}, "HSE06-D3(BJ) against r²SCAN+rVV10": {"on_each_member's_sign": {"agree": 2, "disagree": 0}, "on_each_pair's_order": {"agree": 1, "disagree": 0}, "mean_difference": 0.09, "mean_absolute_difference_as_percent_of_the_mean_size": 4.5, "mean_absolute_difference_in_changes_between_members_as_percent_of_their_mean_size": 0.0}, "rev-vdW-DF2 against r²SCAN+rVV10": {"on_each_member's_sign": {"agree": 2, "disagree": 0}, "on_each_pair's_order": {"agree": 1, "disagree": 0}, "mean_difference": -0.07, "mean_absolute_difference_as_percent_of_the_mean_size": 3.5, "mean_absolute_difference_in_changes_between_members_as_percent_of_their_mean_size": 40.0}, "ωB97M-V against r²SCAN+rVV10": {"on_each_member's_sign": {"agree": 2, "disagree": 0}, "on_each_pair's_order": {"agree": 1, "disagree": 0}, "mean_difference": -0.02, "mean_absolute_difference_as_percent_of_the_mean_size": 1.5, "mean_absolute_difference_in_changes_between_members_as_percent_of_their_mean_size": 60.0}, "RPBE against r²SCAN+rVV10": {"on_each_member's_sign": {"agree": 2, "disagree": 0}, "on_each_pair's_order": {"agree": 0, "disagree": 0, "too_close_to_tell": 1}, "mean_difference": 0.12, "mean_absolute_difference_as_percent_of_the_mean_size": 6.0, "mean_absolute_difference_in_changes_between_members_as_percent_of_their_mean_size": 120.0}}}, {"quantity": "the largest rise on the whole way from the reactants to the products, any desorption included, in eV", "methods_and_checks": ["Plane-wave PAW DFT on slabs in the DFT code, with no zero-point terms. A learned potential proposed the structures, r²SCAN+rVV10 converged them, and any other method is a single point on those. This sort of step hasn't been checked against measurements. Where 17 of our saddles' energies from the gas were set against experiments, mostly for small molecules on silicon and metals, r²SCAN+rVV10 was off by 0.38 eV on average (70% of their mean size), and too low in 16. On the same structures the error was 0.30 eV (55%) in rev-vdW-DF2, 0.28 eV (51%) in RPBE. RPBE has no dispersion term, so can put a state that dispersion binds, as it does a large adsorbed molecule, far too high. The methods' agreement is therefore also counted without it."], "members": [{"member": "NEtMe", "r²SCAN+rVV10": 2.24, "HSE06-D3(BJ)": 2.25, "rev-vdW-DF2": 2.08, "RPBE": 2.1, "ωB97M-V": 2.17}, {"member": "NMe₂", "note": "Its own record lists a doubt.", "r²SCAN+rVV10": 2.52, "HSE06-D3(BJ)": 2.53, "rev-vdW-DF2": 2.36, "RPBE": 2.12, "ωB97M-V": 2.39}], "agreement": {"margin": 0.03, "all methods but RPBE": {"on_each_member's_sign": {"agree": 2, "disagree": 0}, "on_each_pair's_order": {"agree": 1, "disagree": 0}}, "all methods": {"on_each_member's_sign": {"agree": 2, "disagree": 0}, "on_each_pair's_order": {"agree": 0, "disagree": 0, "too_close_to_tell": 1}}, "HSE06-D3(BJ) against r²SCAN+rVV10": {"on_each_member's_sign": {"agree": 2, "disagree": 0}, "on_each_pair's_order": {"agree": 1, "disagree": 0}, "mean_difference": 0.01, "mean_absolute_difference_as_percent_of_the_mean_size": 0.4, "mean_absolute_difference_in_changes_between_members_as_percent_of_their_mean_size": 0.0}, "rev-vdW-DF2 against r²SCAN+rVV10": {"on_each_member's_sign": {"agree": 2, "disagree": 0}, "on_each_pair's_order": {"agree": 1, "disagree": 0}, "mean_difference": -0.16, "mean_absolute_difference_as_percent_of_the_mean_size": 6.7, "mean_absolute_difference_in_changes_between_members_as_percent_of_their_mean_size": 0.0}, "ωB97M-V against r²SCAN+rVV10": {"on_each_member's_sign": {"agree": 2, "disagree": 0}, "on_each_pair's_order": {"agree": 1, "disagree": 0}, "mean_difference": -0.1, "mean_absolute_difference_as_percent_of_the_mean_size": 4.2, "mean_absolute_difference_in_changes_between_members_as_percent_of_their_mean_size": 21.4}, "RPBE against r²SCAN+rVV10": {"on_each_member's_sign": {"agree": 2, "disagree": 0}, "on_each_pair's_order": {"agree": 0, "disagree": 0, "too_close_to_tell": 1}, "mean_difference": -0.27, "mean_absolute_difference_as_percent_of_the_mean_size": 11.3, "mean_absolute_difference_in_changes_between_members_as_percent_of_their_mean_size": 92.9}}}, {"quantity": "the reaction energy, in eV", "methods_and_checks": ["Plane-wave PAW DFT on slabs in the DFT code, with no zero-point terms. A learned potential proposed the structures, r²SCAN+rVV10 converged them, and any other method is a single point on those. This sort of step hasn't been checked against measurements. Where 17 of our saddles' energies from the gas were set against experiments, mostly for small molecules on silicon and metals, r²SCAN+rVV10 was off by 0.38 eV on average (70% of their mean size), and too low in 16. On the same structures the error was 0.30 eV (55%) in rev-vdW-DF2, 0.28 eV (51%) in RPBE. RPBE has no dispersion term, so can put a state that dispersion binds, as it does a large adsorbed molecule, far too high. The methods' agreement is therefore also counted without it."], "members": [{"member": "NEtMe", "r²SCAN+rVV10": 1.97, "HSE06-D3(BJ)": 1.96, "rev-vdW-DF2": 1.72, "RPBE": 0.45, "ωB97M-V": 2.02}, {"member": "NMe₂", "note": "Its own record lists a doubt.", "r²SCAN+rVV10": 2.41, "HSE06-D3(BJ)": 2.38, "rev-vdW-DF2": 2.13, "RPBE": 1.02, "ωB97M-V": 2.41}], "agreement": {"margin": 0.03, "all methods but RPBE": {"on_each_member's_sign": {"agree": 2, "disagree": 0}, "on_each_pair's_order": {"agree": 1, "disagree": 0}}, "all methods": {"on_each_member's_sign": {"agree": 2, "disagree": 0}, "on_each_pair's_order": {"agree": 1, "disagree": 0}}, "HSE06-D3(BJ) against r²SCAN+rVV10": {"on_each_member's_sign": {"agree": 2, "disagree": 0}, "on_each_pair's_order": {"agree": 1, "disagree": 0}, "mean_difference": -0.02, "mean_absolute_difference_as_percent_of_the_mean_size": 0.9, "mean_absolute_difference_in_changes_between_members_as_percent_of_their_mean_size": 4.5}, "rev-vdW-DF2 against r²SCAN+rVV10": {"on_each_member's_sign": {"agree": 2, "disagree": 0}, "on_each_pair's_order": {"agree": 1, "disagree": 0}, "mean_difference": -0.265, "mean_absolute_difference_as_percent_of_the_mean_size": 12.1, "mean_absolute_difference_in_changes_between_members_as_percent_of_their_mean_size": 6.8}, "ωB97M-V against r²SCAN+rVV10": {"on_each_member's_sign": {"agree": 2, "disagree": 0}, "on_each_pair's_order": {"agree": 1, "disagree": 0}, "mean_difference": 0.025, "mean_absolute_difference_as_percent_of_the_mean_size": 1.1, "mean_absolute_difference_in_changes_between_members_as_percent_of_their_mean_size": 11.4}, "RPBE against r²SCAN+rVV10": {"on_each_member's_sign": {"agree": 2, "disagree": 0}, "on_each_pair's_order": {"agree": 1, "disagree": 0}, "mean_difference": -1.46, "mean_absolute_difference_as_percent_of_the_mean_size": 66.4, "mean_absolute_difference_in_changes_between_members_as_percent_of_their_mean_size": 29.5}}}]}